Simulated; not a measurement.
{"material": "amorphous Si₉₄Ca₆ oxynitride with 80% N", "family": "silicate glasses and oxynitrides", "design": {"base": "Si", "second": "Ca", "second_percent": 6, "third": null, "third_percent": 0, "fourth": null, "fourth_percent": 0, "nitrogen": 80}, "nominal_atomic_percent": {"Ca": 2.51, "N": 46.47, "O": 11.62, "Si": 39.4}, "method": "One cell of this glass, which learned potentials quenched from the melt and DFT then relaxed. One cell's values scatter about the glass's. Springs kept the hot anions from pairing. So fast a quench leaves more disorder than a real glass has, and the composition may really crystallise or unmix. VASP then calculated the cells in r²SCAN+rVV10 at one k-point, without spin. A learned potential proposes how the ions follow a strain or a field, and directions in which it slides are pinned. That can leave one cell's modulus a fifth too high. The moduli are Voigt's averages, an upper bound. Neighbours are counted within 1.32 times the cation's usual distance to its three nearest anions, and their means are over the cations. The mean bond length averages each kind of bond's median. The formation energy is from the elements' crystals and molecules, with no correction. The electrons' responses are plain r²SCAN's. The spectrum is of independent electrons on a finer mesh, with the empty bands raised by HSE06's shift. Tauc's line is fitted where α is 30,000 to 200,000 per cm, and no gap is given where it ends well below the cells' lowest transitions. The index is at 633 nm, from ε∞ in a finite field, with that spectrum's dispersion.", "check_against_measurements": {"summary": "Against measurements on dense films and bulk glasses of oxides and oxynitrides, this method's mean error, and its root-mean-square error in a change, were: density 1% low and 5% (45 cases); Young's modulus 18% low and 21% (29 cases); index 1% high and 3% (34 cases); dielectric constant κ 3% low and 37% (76 cases); Tauc gap 13% low and 23% (31 cases, and 1 with no value). Over amorphous materials of all sorts, they were 1% high and 2% for 50 bond lengths, and 1% high and 13% for 53 coordination numbers. No formation energy or thermal conductivity was compared.", "properties": {"density": {"bar": "met", "least_change_taken_as_resolved": "12%"}, "Young's modulus": {"bar": "missed, with an error in a change of 21% (23% among films), against a bar of 11% and 64% for predicting no change", "least_change_taken_as_resolved": "26%"}, "refractive index": {"bar": "missed, with an error in a change of 4.1% among films, against a bar of 3.5% and 19% for predicting no change", "least_change_taken_as_resolved": "7%"}, "dielectric constant κ": {"bar": "missed, with an error in a change of 37% (45% among films), against a bar of 15% and 90% for predicting no change", "least_change_taken_as_resolved": "45%"}, "Tauc gap": {"bar": "missed, with an error in a change of 23%, against a bar of 9% and 39% for predicting no change", "least_change_taken_as_resolved": "26%"}, "mean bond length": {"bar": "missed, with an error in a change of 2.7% among films, against a bar of 2% and 22% for predicting no change", "least_change_taken_as_resolved": "4%"}, "mean coordination number": {"bar": "missed, with an error in a change of 13% (15% among films), against a bar of 10% and 69% for predicting no change", "least_change_taken_as_resolved": "17%"}}}, "atoms_in_the_cell": {"Ca": 3, "N": 46, "O": 12, "Si": 39}, "density_g_per_cm3": 3.017, "youngs_modulus_gpa": 212.84, "mean_coordination": 4.214, "mean_bond_length_angstrom": 1.817, "formation_energy_ev_per_atom": -1.441, "static_dielectric_constant": 8.985, "refractive_index": 1.968, "tauc_gap_ev": 4.224, "bulk_modulus_gpa": 137.8, "shear_modulus_gpa": 85.645, "electronic_dielectric_constant": 3.767, "hse06_gap_between_levels_at_gamma_ev": 3.785, "failures": [], "structure_from_the_learned_potential": {"cubic_cell_side_angstrom": 10.414, "positions_angstrom": {"Ca": [[2.77, 8.849, 8.211], [8.667, 0.622, 5.189], [7.033, 0.631, 0.485]], "N": [[10.106, 4.918, 4.416], [10.015, 3.196, 0.036], [4.602, 4.644, 9.536], [0.603, 5.169, 7.022], [6.352, 1.216, 6.937], [7.685, 3.838, 6.256], [0.899, 3.207, 2.515], [7.145, 9.659, 2.505], [10.018, 9.714, 6.559], [6.998, 6.257, 4.931], [2.34, 9.105, 5.535], [1.425, 0.657, 7.258], [3.795, 3.384, 3.563], [6.119, 7.06, 10.091], [4.687, 9.616, 0.247], [3.48, 4.458, 1.492], [4.067, 1.852, 5.36], [2.393, 6.206, 4.82], [0.524, 7.592, 8.205], [2.426, 0.468, 9.847], [6.127, 1.491, 3.462], [3.893, 2.102, 8.093], [5.076, 1.852, 0.14], [0.319, 7.419, 5.378], [0.447, 0.264, 4.233], [8.792, 1.521, 7.766], [8.406, 7.605, 6.922], [8.633, 7.473, 9.792], [8.334, 2.371, 1.591], [6.541, 8.942, 8.395], [7.505, 4.973, 10.411], [6.613, 5.961, 7.782], [1.729, 5.268, 9.665], [3.338, 1.343, 2.145], [6.45, 4.216, 2.849], [1.024, 8.45, 0.348], [7.632, 6.913, 2.17], [1.279, 2.884, 8.364], [4.477, 9.963, 6.88], [6.803, 9.361, 5.436], [10.11, 10.021, 9.377], [4.749, 4.835, 5.901], [3.027, 6.624, 7.558], [4.524, 10.031, 3.983], [6.467, 3.295, 8.606], [1.723, 8.458, 2.911]], "O": [[9.655, 9.01, 2.153], [0.484, 0.624, 1.474], [9.202, 4.817, 1.928], [3.141, 6.913, 0.712], [8.655, 8.193, 4.247], [2.256, 3.63, 5.855], [10.209, 2.82, 5.973], [1.004, 6.056, 2.134], [2.12, 2.808, 0.344], [8.51, 2.696, 4.079], [4.524, 7.637, 5.516], [5.039, 6.146, 3.0]], "Si": [[7.551, 6.637, 0.484], [1.114, 3.676, 9.83], [6.255, 4.96, 9.146], [1.538, 6.121, 8.14], [4.323, 1.441, 3.647], [3.691, 6.295, 6.04], [9.082, 3.735, 5.214], [1.087, 10.27, 5.754], [10.035, 8.037, 6.772], [2.65, 2.997, 1.985], [6.5, 5.155, 6.227], [1.777, 7.39, 1.524], [3.906, 0.718, 0.555], [0.771, 5.794, 5.423], [4.635, 1.284, 6.81], [7.45, 2.477, 7.473], [2.318, 1.537, 8.423], [5.568, 8.587, 9.81], [8.241, 8.44, 2.709], [0.997, 10.18, 0.057], [1.767, 7.825, 4.541], [4.678, 4.567, 2.677], [10.216, 2.272, 1.522], [4.035, 9.207, 5.38], [4.916, 2.897, 9.28], [8.598, 3.908, 0.701], [10.155, 8.235, 9.592], [10.037, 0.457, 7.864], [0.986, 3.515, 6.844], [6.223, 9.908, 6.991], [0.523, 9.756, 2.873], [6.663, 5.926, 3.256], [6.192, 10.144, 3.766], [3.33, 5.369, 0.065], [7.253, 2.7, 2.997], [3.757, 3.524, 5.266], [0.175, 4.781, 2.757], [7.622, 7.796, 5.414], [7.446, 7.396, 8.355]]}}, "structure_relaxed_by_dft": {"cubic_cell_side_angstrom": 10.414, "positions_angstrom": {"Ca": [[2.741, 8.867, 8.177], [8.674, 0.607, 5.177], [7.018, 0.64, 0.493]], "N": [[10.1, 4.907, 4.414], [10.011, 3.191, 0.039], [4.603, 4.642, 9.54], [0.599, 5.166, 7.023], [6.352, 1.213, 6.944], [7.688, 3.836, 6.257], [0.899, 3.208, 2.504], [7.148, 9.659, 2.503], [10.025, 9.72, 6.552], [7.006, 6.253, 4.933], [2.34, 9.097, 5.546], [1.441, 0.66, 7.254], [3.793, 3.388, 3.565], [6.125, 7.061, 10.085], [4.674, 9.605, 0.267], [3.477, 4.461, 1.492], [4.066, 1.854, 5.365], [2.393, 6.203, 4.83], [0.521, 7.594, 8.197], [2.434, 0.464, 9.842], [6.12, 1.488, 3.45], [3.894, 2.11, 8.097], [5.082, 1.843, 0.145], [0.316, 7.414, 5.375], [0.452, 0.266, 4.227], [8.793, 1.515, 7.759], [8.403, 7.608, 6.926], [8.632, 7.482, 9.795], [8.331, 2.372, 1.598], [6.523, 8.937, 8.398], [7.507, 4.974, 10.406], [6.609, 5.961, 7.781], [1.722, 5.27, 9.663], [3.336, 1.349, 2.148], [6.439, 4.218, 2.852], [1.028, 8.447, 0.353], [7.629, 6.914, 2.174], [1.263, 2.877, 8.364], [4.475, 9.967, 6.878], [6.8, 9.357, 5.435], [10.13, 10.017, 9.371], [4.75, 4.834, 5.904], [3.032, 6.629, 7.569], [4.523, 10.036, 3.989], [6.466, 3.294, 8.603], [1.732, 8.457, 2.911]], "O": [[9.657, 9.022, 2.154], [0.488, 0.632, 1.468], [9.203, 4.825, 1.923], [3.148, 6.908, 0.71], [8.659, 8.2, 4.248], [2.256, 3.627, 5.861], [10.211, 2.808, 5.961], [1.015, 6.055, 2.136], [2.134, 2.814, 0.33], [8.497, 2.682, 4.079], [4.526, 7.638, 5.524], [5.035, 6.155, 2.997]], "Si": [[7.554, 6.636, 0.485], [1.109, 3.676, 9.827], [6.255, 4.96, 9.143], [1.536, 6.12, 8.141], [4.323, 1.449, 3.65], [3.693, 6.293, 6.047], [9.078, 3.725, 5.208], [1.096, 10.272, 5.749], [10.029, 8.039, 6.764], [2.645, 2.999, 1.984], [6.5, 5.154, 6.229], [1.788, 7.39, 1.525], [3.904, 0.713, 0.563], [0.765, 5.788, 5.423], [4.635, 1.291, 6.814], [7.449, 2.472, 7.472], [2.321, 1.546, 8.43], [5.559, 8.586, 9.82], [8.244, 8.439, 2.708], [1.01, 10.175, 0.054], [1.767, 7.82, 4.542], [4.67, 4.576, 2.674], [10.213, 2.269, 1.523], [4.035, 9.207, 5.381], [4.922, 2.893, 9.289], [8.595, 3.907, 0.701], [10.16, 8.234, 9.592], [10.046, 0.459, 7.861], [0.981, 3.509, 6.842], [6.219, 9.904, 6.99], [0.532, 9.751, 2.875], [6.662, 5.929, 3.258], [6.19, 10.143, 3.759], [3.324, 5.364, 0.059], [7.24, 2.698, 2.99], [3.755, 3.524, 5.27], [0.178, 4.783, 2.755], [7.622, 7.796, 5.414], [7.441, 7.396, 8.358]]}}, "run_times": ["melt and quench on the learned potential PET-MAD-S 1.6 (with VASP's single points, to correct its pressure), 6 runs (98 to 103 atoms): 4,999 to 7,793 s each on 4 vCPUs (AMD EPYC).", "r²SCAN+rVV10 relaxation in VASP, 6 runs (98 to 103 atoms): 241 to 772 s each on 16 vCPUs (AMD EPYC).", "r²SCAN response to a field in VASP, 4 runs (98 to 100 atoms): 613 to 968 s each on 16 vCPUs (AMD EPYC, Intel Xeon).", "r²SCAN+rVV10 force constants in VASP, 4 runs (98 to 100 atoms): 445 to 828 s each on 16 vCPUs (AMD EPYC).", "r²SCAN+rVV10 elastic constants in VASP, 6 runs (98 to 103 atoms): 510 to 943 s each on 16 vCPUs (AMD EPYC, Intel Xeon).", "HSE06 levels in VASP, 4 runs (98 to 100 atoms): 63 to 172 s each on 16 vCPUs (AMD EPYC).", "r²SCAN optical spectrum in VASP, 4 runs (98 to 100 atoms): 349 to 808 s each on 16 vCPUs (AMD EPYC)."]}